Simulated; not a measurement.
{"formula": "Sr16V12O39", "space_group": "P1", "property": "spontaneous polarisation and its reversal", "method": {"name": "r²SCAN+U (U = 1 eV on V), with a search for a non-polar structure from which the Berry phase could be followed, at 0 K", "program": "The DFT code, with our own scripts for that search", "known_error": "The search can miss a real ferroelectric, as in our tests it did NaNO₂, which reverses by turning its groups."}, "notes": ["The remaining notes are on the crystal's structure and ground state.", "In our tests on oxides, the gap in r²SCAN with a U missed measured ones by 0.5 eV on average, and was about as often too wide as too narrow.", "r²SCAN+U can choose the wrong magnetic order, or give one to a crystal that really has none."], "caution": "The crystal's structure or ground state is in some doubt; see the notes after the results.", "structure": {"cell": {"a": 7.715, "b": 8.628, "c": 14.308, "alpha": 79.55, "beta": 82.26, "gamma": 63.45}, "sites": [["Sr", "1a", 0, 0, 0], ["Sr", "1a", 0.0267, 0.0703, 0.7332], ["Sr", "1a", 0.1624, 0.3757, 0.5448], ["Sr", "1a", 0.1919, 0.4439, 0.2741], ["Sr", "1a", 0.2314, 0.5111, 0.0004], ["Sr", "1a", 0.2685, 0.5757, 0.7341], ["Sr", "1a", 0.4168, 0.8659, 0.5442], ["Sr", "1a", 0.4492, 0.9307, 0.2742], ["Sr", "1a", 0.4827, -0.0001, 0.0004], ["Sr", "1a", 0.5184, 0.0698, 0.7367], ["Sr", "1a", 0.6731, 0.3748, 0.5445], ["Sr", "1a", 0.71, 0.4439, 0.2741], ["Sr", "1a", 0.7397, 0.5116, 0.0005], ["Sr", "1a", 0.7703, 0.5779, 0.7343], ["Sr", "1a", 0.928, 0.8664, 0.5438], ["Sr", "1a", 0.9658, 0.9308, 0.2741], ["V", "1a", 0.0611, 0.1544, 0.4134], ["V", "1a", 0.097, 0.22, 0.1373], ["V", "1a", 0.1298, 0.2915, 0.8611], ["V", "1a", 0.3122, 0.6506, 0.4157], ["V", "1a", 0.346, 0.7203, 0.1405], ["V", "1a", 0.383, 0.7863, 0.8598], ["V", "1a", 0.5601, 0.1471, 0.4307], ["V", "1a", 0.5984, 0.2239, 0.1245], ["V", "1a", 0.6309, 0.2933, 0.857], ["V", "1a", 0.8106, 0.6526, 0.418], ["V", "1a", 0.8472, 0.7186, 0.1398], ["V", "1a", 0.879, 0.797, 0.8573], ["O", "1a", -0.0007, 0.5501, 0.868], ["O", "1a", 0.0451, 0.1159, 0.5542], ["O", "1a", 0.0535, 0.6539, 0.4142], ["O", "1a", 0.0801, 0.1871, 0.2711], ["O", "1a", 0.1044, 0.7167, 0.141], ["O", "1a", 0.1123, 0.2557, 0.0044], ["O", "1a", 0.1295, 0.7913, 0.8624], ["O", "1a", 0.1458, 0.3294, 0.7214], ["O", "1a", 0.1877, 0.9004, 0.4138], ["O", "1a", 0.2231, 0.9684, 0.1365], ["O", "1a", 0.258, 0.034, 0.8648], ["O", "1a", 0.2905, 0.622, 0.5569], ["O", "1a", 0.3262, 0.6916, 0.2785], ["O", "1a", 0.3299, 0.1596, 0.4028], ["O", "1a", 0.3507, 0.2202, 0.1391], ["O", "1a", 0.3691, 0.7419, 0.0038], ["O", "1a", 0.3733, 0.2915, 0.8631], ["O", "1a", 0.3967, 0.831, 0.7178], ["O", "1a", 0.4321, 0.4102, 0.4164], ["O", "1a", 0.4785, 0.4471, 0.1573], ["O", "1a", 0.5017, 0.5504, 0.8588], ["O", "1a", 0.5412, 0.1203, 0.5601], ["O", "1a", 0.5685, 0.6537, 0.4144], ["O", "1a", 0.5913, 0.7168, 0.1407], ["O", "1a", 0.6124, 0.2593, 0.9981], ["O", "1a", 0.6306, 0.7915, 0.8629], ["O", "1a", 0.6498, 0.3245, 0.7199], ["O", "1a", 0.6847, 0.9085, 0.4107], ["O", "1a", 0.7099, 0.9852, 0.1552], ["O", "1a", 0.7605, 0.0311, 0.8622], ["O", "1a", 0.794, 0.6177, 0.5569], ["O", "1a", 0.792, 0.1596, 0.403], ["O", "1a", 0.8301, 0.686, 0.2725], ["O", "1a", 0.8424, 0.2201, 0.1392], ["O", "1a", 0.8538, 0.7704, 0.0108], ["O", "1a", 0.8863, 0.2916, 0.8631], ["O", "1a", 0.8994, 0.8242, 0.7195], ["O", "1a", 0.9378, 0.4009, 0.4136], ["O", "1a", 0.9699, 0.4744, 0.1373]], "relaxed_in": "r²SCAN+U (U = 1 eV on V)", "starting_structure": "a calculated one from the Materials Project"}, "values": {"spontaneous_polarisation_μC_per_cm2": null, "switching_barrier_upper_bound_meV_per_atom": null, "polar_well_depth_upper_bound_meV_per_atom": null, "ideal_switching_field_upper_bound_MV_per_cm": null}, "ground_state": {"method": "r²SCAN+U", "program": "dft", "energy_above_hull_meV_per_atom": 0, "magnetic_order": "ferrimagnetic", "kind_of_order_is_decided_in_this_method": false}, "notes_on_the_results": {"notes": ["No polarisation is given. It would be the change from a non-polar structure that lies halfway between the crystal and a copy with its whole polarisation reversed. No such structure was found in the crystal's own cell that the atoms could reach by moving directly, without colliding. A non-polar structure that leads to no such copy may still lie nearby. Each atom is taken straight to a nearby place of its kind in the reversed copy, so routes on which a group turns far, and most on which layers slide, aren't tried. Nor are those in which spins turn over, or electrons hop between atoms.", "The remaining notes are on the crystal's structure and ground state.", "The magnetic order is undecided, since the lowest states are too close to rank with confidence."]}}